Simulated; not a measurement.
{"property": "hyperfine couplings of a paramagnetic defect, as ESR and ENDOR would see them", "host": "α-Al₂O₃", "formula": "Al2O3", "defect": "an interstitial C", "symbol": "C_i", "charge": 3, "spin_S": "1/2", "method": "Every coupling is calculated by DFT, and not measured, in the plane-wave PAW program VASP 6.6.1 (a patched build), with the tensors as in Szász, Hornos, Marsman and Gali (Phys. Rev. B 88, 075202). Each is under its method's name: the screened hybrid HSE06; DD-PBE0, an unscreened hybrid with a share of 1/ε∞ = 0.322 of exact exchange (with ε∞ from r²SCAN in our DFT code); the meta-GGA r²SCAN; or the GGA PBEsol. With less exact exchange a trapped carrier tends to spread further. The cell has 190 sites, on r²SCAN's lattice from our DFT code, with the Γ point alone, a cutoff of 400 eV and the PAW files Al_GW, C and O. The starting structure and the spin came from an earlier search over sites, shapes and spins, in r²SCAN and HSE06 in our DFT code. HSE06 relaxed it at that spin, aiming at forces under 0.05 eV/Å. Each method was then made self-consistent at that one structure and spin, from HSE06's orbitals. The contact term includes VASP's perturbative term for the core's polarisation at C and O, which VASP finds with a GGA's potential in every method. It leaves out the frozen core's polarisation at Al. The calculation is scalar-relativistic, with no spin–orbit coupling, and so has no g shift and no orbital term. It has no vibrations either. Nuclear spins, moments and abundances are from EasySpin's table, after Stone (IAEA INDC(NDS)-0658 and 0650).", "lab_check": "For nuclei other than transition-metal guests' own, the method passed its check against 73 measured couplings of 45 centres: HSE06's median error in a coupling's size was 7%, with 65 within 30%. DD-PBE0's was 7%, r²SCAN's 10% and PBEsol's 19%. HSE06's median error in 16 measured quadrupole couplings' sizes was 8%, and 58 of 71 centres had the point group of their source's model. Signs weren't checked, and many of the measured values were read from abstracts or from others' tables. Another 8 measured centres have no finished calculation.", "known_error": "In tests in HSE06 on a few centres, the largest coupling of the atom with the most spin changed by up to 7% in a cell twice as large (5 centres, in SiC, AlN, Si₃N₄ and HfO₂), by up to 3% with a higher cutoff and finer grids (9 centres), and by under 1% when relaxed further (10). In the first two of those tests, weaker couplings changed by up to 11% and 6%. All of those were at the Γ point. For five more centres in smaller cells of InGaZnO₄, In₂O₃ and ZnO, three of them at a mean-value point, the higher cutoff and finer grids changed none by over 4%. In narrower gaps the spin reaches further, and the errors are larger: for Se⁺ in Si, in PBEsol, 512 sites on a mesh changed the nearest Si's coupling by about 20%, and a weaker one by over a factor of two. Each PAW file was tested on a few small radicals or free ions, against all-electron X2C in PySCF in the same functional, with the coupling's operator by our own code. Each isotope below has VASP's error in a for the worst test with s-like spin, and for the worst with pure p or d spin, whose a comes from polarisation alone, where there was such a test. Those errors are percentages of the all-electron HSE06 value, and a positive one lies on the side away from zero. With p or d spin, much of r²SCAN's and PBEsol's difference from HSE06 in a is this error in the core's treatment, so b and the atoms' spins compare the functionals more fairly. The field gradients weren't tested in that way. Quadrupole couplings of B, Zn, Ga, Ge and In may be somewhat off. Searching 47 defects again, with three times the random moves, found a state that was over 0.1 eV lower at 5 of their 154 stable charges (3%), all in oxides.", "definitions": "Couplings are for H = S·A·I, with the state's whole spin S, and include the sign of the isotope's magnetic moment. The isotropic part a is the contact term. The axial part b is half of the dipolar principal value of largest size, so an axial tensor has a + 2b along its axis and a − b across it. At g = 2, 28.0 MHz splits a line by 1 mT. Vzz is the electric field gradient's principal value of largest size, and η is |Vxx − Vyy|/|Vzz|. In the methods other than HSE06, b and Vzz are from the principal values whose axes lie nearest to HSE06's. An atom's spin is the net spin, in electrons, of all the space that is nearer to it than to any other atom, so a vacancy's is shared among its neighbours. The parts by angular momentum are those within its PAW sphere, which misses much of a diffuse orbital and can take in some of a neighbour's. Places are in Å from the defect's middle. They and the axes are in the Cartesian frame of the primitive cell below. A small v is a vacancy.", "notes": ["The search met a lower state, at this charge or another, in which the host had rearranged further or another defect had formed. That state wasn't taken as a start.", "The quadrupole coupling of Al may be somewhat too small, through its PAW file."], "structure_in_HSE06": {"in_words": "One C lies between the sites, with 3 O at 1.36 to 1.38 Å and 1 Al at 2.24 Å. Of the host's other atoms, these have drawn apart: Al–O from 1.97 to 2.57 Å.", "atoms_as_element_x_y_z_spin": ["C 0.00 0.00 0.00 0.65", "O 0.45 -0.73 1.06 0.08", "O -0.94 -0.67 -0.74 0.07", "O 1.02 0.48 -0.80 0.06", "Al -0.48 0.72 -2.07 0.00", "Al -0.44 0.72 2.20 0.00", "Al -0.33 -2.40 -0.10 0.01", "Al 2.24 -0.86 0.40 0.00", "O 0.53 2.01 1.27 0.04", "O -2.04 0.68 1.25 0.03", "O -1.14 2.06 -0.99 0.02"]}, "spin_on_all_atoms_by_element": {"HSE06": {"Al": 0.03, "C": 0.65, "O": 0.33}, "DD-PBE0": {"Al": 0.02, "C": 0.66, "O": 0.32}, "r²SCAN": {"Al": 0.02, "C": 0.66, "O": 0.32}, "PBEsol": {"Al": 0.04, "C": 0.6, "O": 0.36}}, "isotopes": {"¹³C": {"I": "1/2", "γ/2π_MHz/T": 10.708, "natural_abundance_percent": 1.07, "tests_on_radicals": {"with s-like spin": {"all_electron_a_in_HSE06_MHz": 288, "VASP's_error_percent": {"HSE06": 1, "r²SCAN": 9, "PBEsol": 5}}, "with pure p spin": {"all_electron_a_in_HSE06_MHz": 83.2, "VASP's_error_percent": {"HSE06": 5, "r²SCAN": 40, "PBEsol": 19}}, "VASP's_error_in_b_in_HSE06_percent": 3}}, "¹⁷O": {"I": "5/2", "γ/2π_MHz/T": -5.774, "Q_barn": -0.0256, "natural_abundance_percent": 0.038, "tests_on_radicals": {"with s-like spin": {"all_electron_a_in_HSE06_MHz": -275, "VASP's_error_percent": {"HSE06": 3, "r²SCAN": 15, "PBEsol": 6}}, "with pure p spin": {"all_electron_a_in_HSE06_MHz": -58.8, "VASP's_error_percent": {"HSE06": 5, "r²SCAN": 69, "PBEsol": 19}}, "VASP's_error_in_b_in_HSE06_percent": 2}}, "²⁷Al": {"I": "5/2", "γ/2π_MHz/T": 11.103, "Q_barn": 0.1466, "natural_abundance_percent": 100.0, "tests_on_radicals": {"with s-like spin": {"all_electron_a_in_HSE06_MHz": 640, "VASP's_error_percent": {"HSE06": -1, "r²SCAN": -5, "PBEsol": 0}}, "with pure p spin": {"all_electron_a_in_HSE06_MHz": -118, "VASP's_error_percent": {"HSE06": 4, "r²SCAN": 11, "PBEsol": -4}}, "VASP's_error_in_b_in_HSE06_percent": 0}}}, "about_the_shells": "No symmetry was imposed on the runs. The approximate point group has those of the crystal's operations that keep the nearby atoms within 0.07 Å (0.2 Å in a flexible network, if its bonds match), and the main spins and their couplings within 15%, in HSE06 or on a mesh if one was run. Spins and tensors are averaged over it, since the supercell and its k-point often have less symmetry than the defect. Where they split like nuclei by more than that, the group found is too low. A shell is the nuclei of one element that lie about as far from the defect's middle and whose principal values match within about 5% of the largest, by symmetry or by chance. Its values are their mean, and its place, neighbours and axis are those of one of them. Only the defect's own atoms, those with the most spin and the most strongly coupled are given, and none that lies nearly as close to the defect's image in the next cell. The values are for one frozen structure, whose spin can be gathered on fewer atoms than ESR finds. A real centre that hops or tunnels between like distortions shows their average, and one on another of the host's sites may differ.", "approximate_point_group": "C1", "shells": [{"nucleus": "¹³C", "count": 1, "role": "the defect's own and the one with the most spin in HSE06", "place_Å": "0.00 0.00 0.00", "neighbours": "3 O at 1.36 to 1.38 Å and 1 Al at 2.24 Å", "spin_on_each_atom": {"HSE06": 0.65, "DD-PBE0": 0.66, "r²SCAN": 0.655, "PBEsol": 0.602}, "spin_in_its_sphere_in_HSE06": {"s": 0.088, "p": 0.366}, "isotropic_a_MHz": {"HSE06": 597, "DD-PBE0": 608, "r²SCAN": 648, "PBEsol": 543}, "core's_part_of_a_in_HSE06_MHz": -72.3, "axial_b_MHz": {"HSE06": 73.1, "DD-PBE0": 74.3, "r²SCAN": 75.4, "PBEsol": 66.5}, "principal_values_in_HSE06_MHz": [743, 524, 523], "axis_of_b_in_HSE06": "-0.45 0.81 0.38"}, {"nucleus": "¹⁷O", "count": 1, "place_Å": "0.45 -0.73 1.06", "from_the_nearest_atom_with_the_most_spin_Å": 1.36, "neighbours": "1 C at 1.36 Å and 3 Al at 1.91 to 2.17 Å", "spin_on_each_atom": {"HSE06": 0.077, "DD-PBE0": 0.077, "r²SCAN": 0.075, "PBEsol": 0.078}, "spin_in_its_sphere_in_HSE06": {"s": 0.004, "p": 0.054}, "isotropic_a_MHz": {"HSE06": -34.8, "DD-PBE0": -35.7, "r²SCAN": -41.6, "PBEsol": -31.1}, "core's_part_of_a_in_HSE06_MHz": 10.1, "axial_b_MHz": {"HSE06": -15.4, "DD-PBE0": -15.5, "r²SCAN": -15.5, "PBEsol": -14.4}, "principal_values_in_HSE06_MHz": [-65.6, -20.3, -18.6], "axis_of_b_in_HSE06": "-0.46 0.87 0.20", "quadrupole_coupling_eQVzz/h_MHz": {"HSE06": -7.52, "DD-PBE0": -7.62, "r²SCAN": -7.57, "PBEsol": -7.03}, "η_in_HSE06": 0.41}, {"nucleus": "¹⁷O", "count": 1, "place_Å": "-0.94 -0.67 -0.74", "from_the_nearest_atom_with_the_most_spin_Å": 1.37, "neighbours": "1 C at 1.37 Å and 3 Al at 1.95 to 2.24 Å", "spin_on_each_atom": {"HSE06": 0.073, "DD-PBE0": 0.072, "r²SCAN": 0.07, "PBEsol": 0.077}, "spin_in_its_sphere_in_HSE06": {"s": 0.003, "p": 0.051}, "isotropic_a_MHz": {"HSE06": -26.1, "DD-PBE0": -26.9, "r²SCAN": -32.4, "PBEsol": -22.2}, "core's_part_of_a_in_HSE06_MHz": 9.54, "axial_b_MHz": {"HSE06": -14.5, "DD-PBE0": -14.6, "r²SCAN": -14.5, "PBEsol": -14.0}, "principal_values_in_HSE06_MHz": [-55.2, -12.4, -10.8], "axis_of_b_in_HSE06": "-0.27 0.81 0.52", "quadrupole_coupling_eQVzz/h_MHz": {"HSE06": -7.84, "DD-PBE0": -7.94, "r²SCAN": -7.9, "PBEsol": -7.34}, "η_in_HSE06": 0.48}, {"nucleus": "¹⁷O", "count": 1, "place_Å": "1.02 0.48 -0.80", "from_the_nearest_atom_with_the_most_spin_Å": 1.38, "neighbours": "1 C at 1.38 Å and 3 Al at 1.98 to 2.17 Å", "spin_on_each_atom": {"HSE06": 0.061, "DD-PBE0": 0.06, "r²SCAN": 0.059, "PBEsol": 0.064}, "spin_in_its_sphere_in_HSE06": {"s": 0.002, "p": 0.04}, "isotropic_a_MHz": {"HSE06": -21.1, "DD-PBE0": -21.6, "r²SCAN": -27.0, "PBEsol": -18.4}, "core's_part_of_a_in_HSE06_MHz": 7.67, "axial_b_MHz": {"HSE06": -12.4, "DD-PBE0": -12.4, "r²SCAN": -12.4, "PBEsol": -11.8}, "principal_values_in_HSE06_MHz": [-45.8, -9.63, -7.84], "axis_of_b_in_HSE06": "0.65 -0.60 -0.46", "quadrupole_coupling_eQVzz/h_MHz": {"HSE06": -7.86, "DD-PBE0": -7.96, "r²SCAN": -7.9, "PBEsol": -7.35}, "η_in_HSE06": 0.21}, {"nucleus": "¹⁷O", "count": 1, "place_Å": "0.53 2.01 1.27", "from_the_nearest_atom_with_the_most_spin_Å": 2.44, "neighbours": "4 Al at 1.86 to 1.98 Å", "spin_on_each_atom": {"HSE06": 0.038, "DD-PBE0": 0.037, "r²SCAN": 0.039, "PBEsol": 0.044}, "spin_in_its_sphere_in_HSE06": {"s": 0.002, "p": 0.029}, "isotropic_a_MHz": {"HSE06": -15.6, "DD-PBE0": -16.2, "r²SCAN": -17.5, "PBEsol": -13.4}, "core's_part_of_a_in_HSE06_MHz": 4.92, "axial_b_MHz": {"HSE06": -6.71, "DD-PBE0": -6.59, "r²SCAN": -7.06, "PBEsol": -7.28}, "principal_values_in_HSE06_MHz": [-29.0, -8.87, -8.86], "axis_of_b_in_HSE06": "0.42 0.80 0.43", "quadrupole_coupling_eQVzz/h_MHz": {"HSE06": 2.63, "DD-PBE0": 2.66, "r²SCAN": 2.55, "PBEsol": 2.4}, "η_in_HSE06": 0.36}, {"nucleus": "¹⁷O", "count": 1, "place_Å": "-2.04 0.68 1.25", "from_the_nearest_atom_with_the_most_spin_Å": 2.49, "neighbours": "4 Al at 1.85 to 2.01 Å", "spin_on_each_atom": {"HSE06": 0.034, "DD-PBE0": 0.033, "r²SCAN": 0.035, "PBEsol": 0.039}, "spin_in_its_sphere_in_HSE06": {"s": 0.002, "p": 0.025}, "isotropic_a_MHz": {"HSE06": -14.8, "DD-PBE0": -15.3, "r²SCAN": -16.6, "PBEsol": -12.9}, "core's_part_of_a_in_HSE06_MHz": 4.27, "axial_b_MHz": {"HSE06": -5.9, "DD-PBE0": -5.81, "r²SCAN": -6.2, "PBEsol": -6.32}, "principal_values_in_HSE06_MHz": [-26.6, -8.92, -8.91], "axis_of_b_in_HSE06": "0.92 -0.03 -0.40", "quadrupole_coupling_eQVzz/h_MHz": {"HSE06": 2.39, "DD-PBE0": 2.4, "r²SCAN": 2.29, "PBEsol": 2.2}, "η_in_HSE06": 0.7}, {"nucleus": "²⁷Al", "count": 1, "place_Å": "-0.33 -2.40 -0.10", "from_the_nearest_atom_with_the_most_spin_Å": 2.43, "neighbours": "6 O at 1.75 to 2.17 Å", "spin_on_each_atom": {"HSE06": 0.006, "DD-PBE0": 0.005, "r²SCAN": 0.006, "PBEsol": 0.008}, "spin_in_its_sphere_in_HSE06": {"s": 0.002, "p": 0.002}, "isotropic_a_MHz": {"HSE06": 16.3, "DD-PBE0": 15.2, "r²SCAN": 17.0, "PBEsol": 21.9}, "axial_b_MHz": {"HSE06": 1.4, "DD-PBE0": 1.36, "r²SCAN": 1.38, "PBEsol": 1.55}, "principal_values_in_HSE06_MHz": [19.1, 15.2, 14.5], "axis_of_b_in_HSE06": "-0.10 0.97 -0.21", "quadrupole_coupling_eQVzz/h_MHz": {"HSE06": 4.2, "DD-PBE0": 4.22, "r²SCAN": 4.08, "PBEsol": 4.09}, "η_in_HSE06": 0.86}, {"nucleus": "²⁷Al", "count": 1, "place_Å": "-0.44 0.72 2.20", "from_the_nearest_atom_with_the_most_spin_Å": 2.36, "neighbours": "6 O at 1.83 to 2.05 Å", "spin_on_each_atom": {"HSE06": 0.004, "DD-PBE0": 0.004, "r²SCAN": 0.003, "PBEsol": 0.007}, "spin_in_its_sphere_in_HSE06": {"s": -0.001, "p": -0.003, "d": 0.002}, "isotropic_a_MHz": {"HSE06": -11.5, "DD-PBE0": -12.5, "r²SCAN": -11.1, "PBEsol": -5.07}, "axial_b_MHz": {"HSE06": 0.99, "DD-PBE0": 0.98, "r²SCAN": 0.86, "PBEsol": 1.13}, "principal_values_in_HSE06_MHz": [-12.6, -12.4, -9.54], "axis_of_b_in_HSE06": "-0.11 0.18 0.98", "quadrupole_coupling_eQVzz/h_MHz": {"HSE06": 4.71, "DD-PBE0": 4.74, "r²SCAN": 4.52, "PBEsol": 4.57}, "η_in_HSE06": 0.32}], "agreement_between_methods": {"about": "Each is against HSE06. The overlap is 1 − Σ|s − s′|/Σ(|s| + |s′|) over all atoms, and is 1 where their spins are the same. The counts and the mean are over the shells above that have a principal value of 5 MHz or more in HSE06, and the mean is of the changes' sizes, in the principal value whose axis lies nearest to that of HSE06's largest.", "DD-PBE0": {"overlap_of_the_atoms'_spins": 0.99, "shells_with_the_same_sign_of_a": "8 of 8", "same_strongest_shell": true, "mean_change_in_the_largest_principal_value_percent": 3}, "r²SCAN": {"overlap_of_the_atoms'_spins": 0.99, "shells_with_the_same_sign_of_a": "8 of 8", "same_strongest_shell": true, "mean_change_in_the_largest_principal_value_percent": 9}, "PBEsol": {"overlap_of_the_atoms'_spins": 0.95, "shells_with_the_same_sign_of_a": "8 of 8", "same_strongest_shell": true, "mean_change_in_the_largest_principal_value_percent": 15}}, "host_crystal": {"space_group": "R-3c", "primitive_cell_Å": ["-4.7596 0.0000 0.0000", "2.3798 -4.1219 0.0000", "-2.3798 1.3740 4.3321"], "supercell_matrix": [[-2, -3, -1], [0, 2, -1], [3, 0, -1]], "nearest_image_Å": 12.7}, "run_times": ["a rough start in PBEsol or PBEsol+U, an HSE06 relaxation, and the couplings in HSE06 and then in the three other methods, in VASP (191 atoms): 6,637 s on 16 vCPUs (AMD EPYC)."]}